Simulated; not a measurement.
{"formula": "VMn3Rh4", "space_group": "Pmmm", "property": "magnetocrystalline anisotropy and orbital moments", "method": {"name": "r²SCAN with spin–orbit coupling, in the projected form, by second variation, summed by tetrahedra", "program": "dft", "known_error": "On 20 ferromagnetic metals in our tests, given their measured structures and orders, it had the measured easy direction for 16 and the anisotropy constant within a factor of two for 10, but another order can reverse its sign. r²SCAN has no unique form for spins that can tilt. On 60 random magnets with small cells, in the DFT code but with smearing, older PAW data and coarser k-meshes, the spin–orbit part in its multicollinear form, which we trust less, differed from the projected form's by a median of 21%, and had the other sign for 6. In the projected form, second variation came within 10% of self-consistent runs for 56 of the 58 of those that had both."}, "notes": ["These values belong to the calculated collinear order, which may well not be the real one, and another order would have others.", "The anisotropy field is 2K/M, the magnetic hardness is √(K/μ₀M²), and the bound on the energy product is for a coercivity as large as that field.", "The anisotropy is for 0 K, and includes the dipolar energy. We haven't tested the orbital moments against measurements.", "An element's sites are numbered as they come in the structure.", "The remaining notes are on the crystal's structure and ground state.", "r²SCAN can give a metal moments that are too large, or that the real one lacks, and can choose the wrong order.", "r²SCAN's large moments on Mn made several metals' volumes over 5% too large in our tests."], "values": {"anisotropy_constant_MJ_per_m3": 0.71, "anisotropy_energy_meV_per_magnetic_atom": 0.17, "easy_axis": "a", "hard_axis": "c", "direction_is_clear_of_the_k_point_error": true, "anisotropy_field_T": 1.2, "magnetic_hardness_parameter": 0.64, "bound_on_the_energy_product_kJ_per_m3": 437, "spin_magnetisation_T": 1.48, "orbital_moments_μB": {"spins along a": {"V": 0.005, "Mn1": 0.019, "Mn2": 0.019, "Rh1": 0.02, "Rh2": 0.009, "Rh3": 0.014}, "spins along b": {"V": 0.008, "Mn1": 0.015, "Mn2": 0.017, "Rh1": 0.016, "Rh2": 0.012, "Rh3": 0.022}}}, "structure": {"cell": {"a": 3.056, "b": 4.29, "c": 8.516}, "sites": [["V", "1a", 0, 0, 0], ["Mn", "1c", 0, 0, 0.5], ["Mn", "2r", 0, 0.5, 0.2531], ["Rh", "1f", 0.5, 0.5, 0], ["Rh", "1h", 0.5, 0.5, 0.5], ["Rh", "2s", 0.5, 0, 0.2366]], "relaxed_in": "r²SCAN", "starting_structure": "a calculated one from the Alexandria database"}, "ground_state": {"method": "r²SCAN", "program": "dft", "energy_above_hull_meV_per_atom": 18, "magnetic_order": "ferromagnetic"}, "notes_on_the_results": {"notes": ["Spin–orbit coupling is added to the collinear state by second variation. In r²SCAN the spin moments within atomic spheres are V 0.25, Mn1 3.94, Mn2 3.87, Rh1 0.54, Rh2 0.61, Rh3 0.53 μB. The magnetic atoms are taken to be those of Mn1 and Mn2.", "The easiest direction is a. Spins along b cost 0.165 meV per magnetic atom more, and along c, the hardest, 0.196. The barrier between the first two is K = 0.71 MJ/m³, to within about 0.05 from the k-points and how they are summed.", "In meV per magnetic atom, the energy along b less that along a is made of +0.146 from spin–orbit coupling in second variation with smearing, +0.006 from removing the smearing and +0.012 from the dipolar fields between the atoms (without a sample's shape). Half the change in each element's spin–orbit energy is V −0.003, Mn −0.034, Rh +0.177. That splits what two elements cause together equally between them, and would add up to the first part if second order were exact.", "Orbital moments are means over a site's atoms, projected on orthogonalised (Löwdin) atomic orbitals, in second variation, and positive where parallel to the atom's spin.", "The dipolar part is summed over the spin density of the run without spin–orbit coupling. It leaves out each atom's field on itself, taking an atom to be all the points that lie nearest to it. With touching spheres as the atoms, it would be +0.013 meV per magnetic atom, in place of +0.012.", "In its projected form, r²SCAN sees the spin density only along the direction that is being tested, so a tilt of the spins away from that direction has no exchange field.", "The finest k-mesh has 3,920 points. The directions' energies are summed on it by tetrahedra, which have no smearing but converge more slowly with the k-mesh. The density, the spin and orbital moments and the elements' shares have a Gaussian smearing of 0.1 eV. The PAW data and the cutoff, of 528 eV, are the defaults of the DFT code.", "The remaining notes are on the crystal's structure and ground state.", "The crystal lies 18 meV per atom above another structure of this formula, one from our own calculations in space group Cmcm."]}, "run_times": {"this_property": ["r²SCAN single point (8 atoms, 490 k-points, spin-polarised): 26 s on 4 vCPUs (Intel Xeon).", "NumPy and SciPy, dipolar sum over the spin density: 2 s on 4 vCPUs (Intel Xeon).", "r²SCAN single point with force-theorem magnetic anisotropy, continued from the converged state (8 atoms, 490 k-points, 3,920-point k-mesh for the non-self-consistent bands, spin-polarised): 3.5 min on 4 vCPUs (Intel Xeon).", "Together these used 16 vCPU-minutes."]}}